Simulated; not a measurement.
{"formula": "PbS", "space_group": "Fm-3m", "property": "a dopant's or impurity's charge states, levels and formation energy", "of": {"defect": "Te on S's site"}, "series": ["Guests on S's site in PbS (Fm-3m)", "Te on S's site in different crystals"], "results": {"r²SCAN+rVV10": {"method": {"name": "r²SCAN+rVV10 supercell at one k-point, searched from several starting structures in PBEsol, corrected for its size, and set against HSE06's band edges, with the energies of the states that are stable or nearly so from a larger supercell of 128 atoms at four k-points", "program": "VASP 6.6.1 for the supercells and the alignment of the band edges, and our DFT code for the host's permittivities, gap in HSE06 and competing phases, with our own scripts for the search, the relaxations and the size correction", "known_error": "As it's run here, against 16 measured levels of s and p elements on a site (12 in Si or Ge), this method was 0.09 eV off on average, or 7% of the gap (34% at worst), where guessing mid-gap is 31% off. That passed our mark. It gave no value for 2 more. For impurities of all sorts it missed our pass mark in Ge, since it lacked over a fifth of the levels and it often mistook the change from one guest to another: 29 levels were 24% of the gap off on average, and mostly too high. The tests of the method as it's run here weren't blind: the calculation, and our rules for which values count, were refined after results on those cases had been seen, though nothing was fitted to them. Formation energies were checked only for 8 interstitial 3d metals in Si, and were 0.43 eV (16%) from measured ones on average, and mostly too low.", "formation_energies": "They are VASP's, all raised by 0.01 eV, which is our DFT code's difference from it on single points at a charge of 0, each with its own elements. That is because VASP's PAW files here are lighter."}, "values": {"host_band_gap_in_HSE06_eV": 0.8, "stable_charges": [0], "transition_levels": [], "formation_energy_with_fermi_level_at_valence_band_top_eV": {"0": 0.39}, "formation_energy_with_fermi_level_in_mid_gap_eV": 0.39, "growth_for_these_energies": {"favours_the_defect": "most", "chemical_potentials_from_elements_at_0_K_eV": {"Te": 0.0, "S": -0.36}, "in_equilibrium_with": ["solid PbTe from the Materials Project"]}}, "bader_charges": {"method": "Bader's partition of r²SCAN+rVV10's density in our DFT code, on VASP's structures and spins, in units of e. They are usually much smaller than formal charges.", "by_the_cell's_charge": {"0": {"guest": -0.76, "atom_that_it_replaces": -1.06, "nearest_neighbours": [{"element": "Pb", "count": 6, "mean_charge": 1.01, "in_the_perfect_crystal": 1.06}]}}}, "second_code": {"method": "Our DFT code repeated the stable states in r²SCAN+rVV10 as single points on VASP's structures and spins, with its own PAW files and its own energies of the elements. It then searched each for a lower electronic state, with the spin free and the atoms held. The structures, the band edges, any change in a larger supercell and any hydrogen-like estimate are taken from the first calculation, so those aren't checked.", "formation_energy_from_the_elements_in_mid_gap": {"VASP_eV": 0.74, "dft_eV": 0.75, "difference_as_percent": 1.2}, "search_by_charge": {"0": "It found no state more than 0.05 eV lower."}}}, "HSE06": {"method": {"name": "HSE06 supercell at one k-point, with the atoms relaxed from where r²SCAN+rVV10 left them after a search in PBEsol, and corrected for its size, with r²SCAN+rVV10's changes of energy in a larger supercell of 128 atoms at four k-points", "program": "Our DFT code, after the semilocal runs in VASP 6.6.1, with our own scripts for the search, the relaxations and the size correction", "known_error": "As it's run here, against 18 measured levels of s and p elements on a site (13 in Si or Ge), this method was 0.08 eV off on average, or 9% of the gap (36% at worst), and mostly too high, where guessing mid-gap is 32% off. That passed our mark. For impurities of all sorts it missed our pass mark in Ge, since it lacked over a fifth of the levels and it often mistook the change from one guest to another: 30 levels were 24% of the gap off on average, and mostly too high. The tests of the method as it's run here weren't blind: the calculation, and our rules for which values count, were refined after results on those cases had been seen, though nothing was fitted to them."}, "values": {"host_band_gap_eV": 0.8, "stable_charges": [0], "transition_levels": []}}, "DD-RSH-CAM": {"method": {"name": "DD-RSH-CAM supercell at one k-point, with the atoms relaxed from where r²SCAN+rVV10 left them after a search in PBEsol, and corrected for its size, with r²SCAN+rVV10's changes of energy in a larger supercell of 128 atoms at four k-points", "program": "Our DFT code, after the semilocal runs in VASP 6.6.1, with our own scripts for the search, the relaxations and the size correction", "known_error": "As it's run here, against 16 measured levels of s and p elements on a site (13 in Si or Ge), this method was 0.10 eV off on average, or 10% of the gap (42% at worst), and mostly too high, where guessing mid-gap is 31% off. That passed our mark. It gave no value for 2 more. For impurities of all sorts it missed our pass mark in Ge, since it lacked over a fifth of the levels and it often mistook the change from one guest to another: 30 levels were 23% of the gap off on average, and mostly too high. The tests of the method as it's run here weren't blind: the calculation, and our rules for which values count, were refined after results on those cases had been seen, though nothing was fitted to them."}, "values": {"host_band_gap_eV": 0.59, "stable_charges": [0], "transition_levels": []}}}, "agreement": "The functionals r²SCAN+rVV10, HSE06 and DD-RSH-CAM agree that this defect stays neutral, with no donor or acceptor level. These results aren't independent: the hybrids start from r²SCAN+rVV10's structures and spins, or from each other's, and try no other charge, and r²SCAN+rVV10 takes HSE06's band edges.", "formation_energy_from_the_elements_in_mid_gap": {"about": "The guest comes from its element at 0 K, and any atom that it replaces returns to its own, so no compound limits their chemical potentials. The Fermi level is in the middle of HSE06's gap, and each method has its own lowest charge there. The elements have r²SCAN's structures and magnetic orders in each method, but for weak moments and moves worth under 0.05 eV, and any change that r²SCAN found in a larger supercell is added in each. Unless it's noted otherwise, the r²SCAN and rev-vdW-DF2 values are VASP's, shifted by our DFT code's difference from it on single points in r²SCAN. The HSE06 value comes from the same code and supercells as its levels, with no dispersion forces. The rev-vdW-DF2 value comes from single points in VASP on r²SCAN's structures and spins, at each charge within 0.5 eV of the lowest in r²SCAN. HSE06's and rev-vdW-DF2's formation energies haven't been checked against measurements.", "r²SCAN+rVV10": {"program": "VASP, shifted towards our DFT code", "charge": 0, "energy_eV": 0.75}, "HSE06": {"program": "our DFT code", "charge": 0, "energy_eV": 0.67, "by_charge_with_fermi_level_at_valence_band_top_eV": {"0": 0.67}}, "rev-vdW-DF2": {"program": "VASP, shifted towards our DFT code", "charge": 0, "energy_eV": 0.83}, "agreement": {"on_the_sign": "they agree", "spread_eV": 0.16, "spread_as_percent_of_the_mean_size": 21}}, "explaining_quantities": {"about": "These are for the first supercell, and the charges that came out stable, except those whose energy is only an estimate. Each functional relaxes from the last one's structure, and stops once it's predicted to gain under 8 meV more (16 in r²SCAN, after its first step), so distances may be a few hundredths of an Å off its own minimum, or still the last one's. One k-point can split bonds that should be equal, by as much as 6% for a soft centre in a narrow gap, and so a splitting of that size doesn't show a real distortion. A guest's move off its site may be false too. Orbitals are Kohn–Sham ones at the supercell's one k-point, which misses the band edges, and count from that functional's own valence-band top with no correction for the cell's charge, so they aren't transition levels. The nearest atoms needn't all be bonded.", "host_band_edges_on_r²SCAN+rVV10's_structure_with_the_mean_potentials_aligned": {"r²SCAN+rVV10": {"valence_band_top_eV": 0.0, "conduction_band_bottom_eV": 0.6}, "HSE06": {"valence_band_top_eV": -0.15, "conduction_band_bottom_eV": 0.66}}, "host_static_permittivity_in_r²SCAN_principal_values": [217.1, 217.1, 217.1], "r²SCAN+rVV10": {"moments_and_shares": "within VASP's atomic spheres", "nearest_atoms_of_the_replaced_atom_Å": {"Pb": [2.97, 2.97, 2.97, 2.97, 2.97, 2.97]}, "by_charge": {"0": {"no_atom_moved_in_this_functional": true, "nearest_atoms_Å": {"Pb": [3.1, 3.11, 3.11, 3.12, 3.12, 3.13]}, "guest_off_its_site_Å": 0.01, "largest_move_of_a_host_atom_Å": 0.15, "the_cell's_moment_μB": 0, "highest_filled_orbital": {"eV": -0.25, "percent_on_the_guest": 9}, "lowest_empty_orbital": {"eV": 0.92, "percent_on_the_guest": 1}}}}, "HSE06": {"moments_and_shares": "Hirshfeld's and Voronoi's, in our DFT code", "nearest_atoms_of_the_replaced_atom_Å": {"Pb": [2.97, 2.97, 2.97, 2.97, 2.97, 2.97]}, "by_charge": {"0": {"nearest_atoms_Å": {"Pb": [3.1, 3.11, 3.11, 3.11, 3.11, 3.11]}, "guest_off_its_site_Å": 0.01, "largest_move_of_a_host_atom_Å": 0.14, "the_cell's_moment_μB": 0, "highest_filled_orbital": {"eV": -0.3, "percent_on_the_guest": 10}, "lowest_empty_orbital": {"eV": 1.15, "percent_on_the_guest": 1}}}}, "DD-RSH-CAM": {"moments_and_shares": "Hirshfeld's and Voronoi's, in our DFT code", "nearest_atoms_of_the_replaced_atom_Å": {"Pb": [2.97, 2.97, 2.97, 2.97, 2.97, 2.97]}, "by_charge": {"0": {"nearest_atoms_Å": {"Pb": [3.11, 3.11, 3.11, 3.11, 3.11, 3.12]}, "guest_off_its_site_Å": 0.01, "largest_move_of_a_host_atom_Å": 0.14, "the_cell's_moment_μB": 0, "highest_filled_orbital": {"eV": -0.34, "percent_on_the_guest": 9}, "lowest_empty_orbital": {"eV": 0.95, "percent_on_the_guest": 1}}}}}, "structure": {"host": {"relaxed_in": "r²SCAN+rVV10", "relaxed_by": "our DFT code", "cell": {"a": 5.942}, "sites": [["Pb", "4a", 0, 0, 0], ["S", "4b", 0.5, 0.5, 0.5]], "starting_structure": "a measured one from the Crystallography Open Database"}, "defect_in_r²SCAN+rVV10": {"supercell_vectors_Å": [[8.913, 0.0, -8.913], [0.0, 8.913, -8.913], [8.913, 8.913, 0.0]], "the_16_nearest_atoms_from_the_guest_by_charge_Å": {"0": [["Pb", -0.01, 3.1, -0.01], ["Pb", 3.11, -0.01, -0.01], ["Pb", -0.01, -0.01, 3.11], ["Pb", -0.01, -3.12, -0.01], ["Pb", -3.12, 0.0, -0.01], ["Pb", -0.01, 0.0, -3.13], ["S", 2.98, 0.0, 2.97], ["S", 0.0, 2.97, 2.98], ["S", 2.98, 2.97, -0.01], ["S", 0.0, -2.97, 2.98], ["S", -2.98, 2.97, 0.0], ["S", -2.98, -2.97, 0.0], ["S", 0.0, 2.97, -2.99], ["S", -2.98, 0.0, -2.98], ["S", -2.98, 0.01, 2.98], ["S", 0.0, -2.98, -2.98]]}}}, "notes": {"on all the methods": ["Charges from +2 to −2 were calculated, in a supercell of 54 atoms whose images lie 12.6 Å apart. There, at one mean-value k-point, away from Γ, VASP relaxed 18 defect structures with PBEsol, and then, with r²SCAN+rVV10, the best at each charge that the defect held. A relaxation stops, often at its first step in the second functional, once it is predicted to gain under 4 meV more in the first or 8 meV in the second (16 after its first step), and that gain is counted. One that runs out of steps may have up to 50 meV left. The size correction (after Kumagai and Oba) uses a static permittivity of over 200. Of the structures in PBEsol, 4 began from random distortions, at a charge of 0. Where PBEsol left other forms near the best there, the lowest few were relaxed in r²SCAN+rVV10 too. That stage found no clearly lower state that is counted.", "An electron that might trap itself beside it wasn't sought.", "Only the nearest neighbours are listed, so longer bonds may be left out.", "Every value leaves out spin–orbit coupling, which in r²SCAN+rVV10 narrows the host's gap by 0.48 eV (82%).", "The host was relaxed with its symmetry kept. On a coarser k-mesh that both codes took, VASP's gap with the supercell's PAW files differs from our DFT code's in HSE06 by +0.011 eV (+1.4%), and in DD-RSH-CAM by +0.051 eV (+8.7%). The conduction-band bottom is set by our DFT code's gap, so depths below it from VASP's cells would change by as much against VASP's own.", "DD-RSH-CAM's share of exact exchange comes from the electronic permittivity in r²SCAN, and wasn't made self-consistent. Fitted to the screening in the random-phase approximation on r²SCAN's bands, its inverse range is 1.22 Å⁻¹.", "Spin–orbit coupling closes the host's gap in r²SCAN, or nearly does, and may invert its bands, so that gap's change may understate how far the edges move.", "The search can still miss a lower structure. In 91 settled defects of a random sample, twelve further random starting structures at each charge that they held lowered the least energy at some Fermi level by over 0.1 eV in 11, in r²SCAN's first supercell. The median of those falls was 0.4 eV (17% of the gap), and the largest 1.9 eV. Counting unstable charges too, 27 of 424 states fell by over 0.1 eV. This record's values include no such further random structures.", "To scale any error here, 0.1 eV is 12% of this crystal's gap in HSE06. The tests and other runs of ours that the methods' notes cite mostly used earlier builds of the programs."], "on r²SCAN+rVV10": ["Aligned by the mean electrostatic potential, HSE06's valence-band top lies 0.15 eV below r²SCAN+rVV10's, and its conduction-band bottom 0.06 eV above r²SCAN+rVV10's, whose gap is 0.60 eV with the supercell's settings. Unless it is said below, a deep level stays put while those edges move, so its depth changes by that edge's shift.", "With r²SCAN+rVV10, VASP also relaxed the states that are stable or nearly so in a larger supercell, of 128 atoms whose images lie 16.8 Å apart, and corrected them likewise. That changed their energies by −0.05 eV at 0. In that cell they and the perfect crystal were last relaxed with four k-points in place of one, which by itself changed their energies by up to 0.01 eV. The results include those changes, while the structures are the first cell's. Any other charge takes the change of the nearest one that was repeated. Counting from the valence-band top, the first cell alone gave no level in the gap.", "The defect is neutral at every Fermi level, with no level in the gap.", "At a charge of 0, it has 6 Pb at 3.12 Å, where S had 6 Pb at 2.97 Å.", "The chemical potentials rest on energies at 0 K in r²SCAN+rVV10, by our DFT code, of the elements, the host and any competing phases, each relaxed within its symmetry and searched for lower magnetic states in small cells. Those phases were picked from lists of known and predicted crystals by earlier calculations and learned potentials' estimates, so one may have been missed. Unmeasured cells that seem to be only the host with a little of the guest weren't counted.", "The formation energy depends only on the difference between the two chemical potentials, and other pairs may give the same."], "on HSE06": ["Our DFT code then relaxed the perfect cell and one of the defect's structures in HSE06, on the same lattice but without dispersion forces. The perfect cell's atoms hardly moved. The valence-band top is the perfect cell's highest level, moved by HSE06's step from its k-point to the true top, and the gap of 0.8 eV is HSE06's by our DFT code.", "At each structure's end our DFT code searched for a lower electronic state, with the net spin free. The atoms were held in that search, so it can miss a state that is lower only once they have moved. For the states that count it found none more than 0.03 eV lower.", "With r²SCAN+rVV10, VASP also relaxed the states that are stable or nearly so in a larger supercell, of 128 atoms whose images lie 16.8 Å apart, and corrected them likewise. That changed their energies by −0.05 eV at 0. In that cell they and the perfect crystal were last relaxed with four k-points in place of one, which by itself changed their energies by up to 0.01 eV. HSE06 wasn't run in that cell, and its energies at those charges are given the same changes. Any other charge takes the change of the nearest one that was repeated.", "The defect is neutral at every Fermi level, with no level found in the gap. No positive state was found to be stable in the gap. No negative state was found to be stable in the gap.", "Counting from the valence-band top, the study from r²SCAN+rVV10's energies, in the same gap, has no level in the gap.", "At a charge of 0, it has 6 Pb at 3.11 Å, where S had 6 Pb at 2.97 Å.", "The defect's own relaxation in HSE06 gained 0.00 eV at 0."], "on DD-RSH-CAM": ["Our DFT code then relaxed the perfect cell and one of the defect's structures in DD-RSH-CAM, on the same lattice but without dispersion forces. The perfect cell's atoms hardly moved. The valence-band top is the perfect cell's highest level, moved by DD-RSH-CAM's step from its k-point to the true top, and the gap of 0.6 eV is DD-RSH-CAM's by our DFT code. DD-RSH-CAM's share of exact exchange falls from 100% at short range to 7% at long range, which is the inverse of the crystal's electronic permittivity, and is half way between at 0.4 Å.", "At each structure's end our DFT code searched for a lower electronic state, with the net spin free. The atoms were held in that search, so it can miss a state that is lower only once they have moved. For the states that count it found none more than 0.03 eV lower.", "With r²SCAN+rVV10, VASP also relaxed the states that are stable or nearly so in a larger supercell, of 128 atoms whose images lie 16.8 Å apart, and corrected them likewise. That changed their energies by −0.05 eV at 0. In that cell they and the perfect crystal were last relaxed with four k-points in place of one, which by itself changed their energies by up to 0.01 eV. DD-RSH-CAM wasn't run in that cell, and its energies at those charges are given the same changes. Any other charge takes the change of the nearest one that was repeated.", "The defect is neutral at every Fermi level, with no level found in the gap. No positive state was found to be stable in the gap. No negative state was found to be stable in the gap.", "Counting from the valence-band top, the study from r²SCAN+rVV10's energies, in HSE06's gap of 0.8 eV, has no level in the gap.", "At a charge of 0, it has 6 Pb at 3.11 Å, where S had 6 Pb at 2.97 Å.", "The defect's own relaxation in DD-RSH-CAM gained 0.00 eV at 0."]}, "run_times": ["HSE06 single point, with a search for lower states, in our DFT code (54 atoms): 236 s on 8 vCPUs (AMD EPYC).", "HSE06 relaxation, with a search for lower states, in our DFT code, 2 runs (54 atoms): 85 to 451 s each on 8 vCPUs (AMD EPYC, Intel Xeon).", "HSE06 band edges of the host in our DFT code (2 atoms): 5 s on 16 vCPUs (AMD EPYC).", "DD-RSH-CAM single point, with a search for lower states, in our DFT code (54 atoms): 211 s on 8 vCPUs (AMD EPYC).", "DD-RSH-CAM relaxation, with a search for lower states, in our DFT code, 2 runs (54 atoms): 161 to 414 s each on 8 vCPUs (AMD EPYC, Intel Xeon).", "DD-RSH-CAM band edges of the host in our DFT code (2 atoms): 6 s on 16 vCPUs (AMD EPYC).", "HSE06 single point of a reference in our DFT code, 2 runs (3 to 32 atoms): 22 to 44 s each on 8 vCPUs (AMD EPYC).", "r²SCAN+rVV10 single point, with a search for lower states, in our DFT code, 2 runs (54 atoms): 29 to 39 s each on 8 vCPUs (AMD EPYC).", "r²SCAN+rVV10 single point of a reference in our DFT code, 2 runs (3 to 32 atoms): 5 s each on 8 vCPUs (AMD EPYC)."]}